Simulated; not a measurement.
{"formula": "WOCl4", "space_group": "I4", "property": "effective masses", "method": {"name": "r²SCAN+rVV10 without spin–orbit coupling or phonons, as the bare bands' conductivity masses, averaged over each edge's carriers at 300 K", "program": "The DFT code and BoltzTraP2 26.3.1", "known_error": "We have no test on bands as narrow as its holes', whose masses depend strongly on the functional, and whose real carriers often hop as small polarons, while in our tests the electrons' masses of 12 semiconductors were 8% off HSE06's."}, "notes": ["A carrier's mass is the harmonic mean over directions.", "The distance to the next band is the least at one k-point, among the states within 0.1 eV of the edge.", "Spin–orbit coupling on its heavy atoms can change the masses markedly.", "Coordinates of k are in the reciprocal axes of the conventional cell.", "The remaining notes are on the crystal's structure and ground state.", "The gap of a halide in r²SCAN+rVV10 is typically 25 to 35% too narrow, by our tests."], "caution": "The crystal's structure or ground state is in some doubt; see the notes after the results.", "structure": {"cell": {"a": 8.429, "c": 3.901}, "sites": [["W", "2a", 0, 0, 0], ["O", "2a", 0, 0, 0.4438], ["Cl", "8c", 0.0705, 0.7396, 0.9256]], "relaxed_in": "r²SCAN+rVV10", "starting_structure": "a measured one from the Crystallography Open Database"}, "values": {"electron_mass_mₑ": 2.8, "electron_masses_by_direction_mₑ": {"in the ab plane": 2.1, "along c": 9.9}, "electron_density_of_states_mass_mₑ": 3.0, "effective_density_of_conduction_states_at_300_K_per_cm3": 1.3e+20, "conduction_bottom_at": "Γ", "distance_to_the_next_conduction_band_eV": 0.49, "hole_mass_mₑ": 10, "hole_masses_by_direction_mₑ": {"in the ab plane": 7.6, "along c": 31}, "hole_density_of_states_mass_mₑ": 18, "effective_density_of_valence_states_at_300_K_per_cm3": 1.9e+21, "valence_top_at": "near k = (0.02, 0.71, 0)", "distance_to_the_next_valence_band_eV": 0.12}, "ground_state": {"method": "r²SCAN+rVV10", "program": "dft", "energy_above_hull_meV_per_atom": 0, "magnetic_order": "none"}, "notes_on_the_results": {"notes": ["The remaining notes are on the crystal's structure and ground state.", "Learned potentials relaxed some other structures of this formula and put them higher, and DFT didn't calculate them, so one may still be lower."]}, "run_times": {"this_property": ["r²SCAN+rVV10 single point with band energies, 3 runs (6 atoms, 81 k-points): from 6 s (bands at 1 k-point) to 14 s (bands at 101 k-points) on 4 vCPUs (AMD EPYC), summing to 29 s.", "r²SCAN+rVV10 single point with band energies, 3 runs (6 atoms, 81 k-points): from 7 s to 9 s (both of those: bands at 320 k-points) on 16 vCPUs (AMD EPYC), summing to 24 s.", "BoltzTraP2, band interpolation and Boltzmann transport (6 atoms, 4 bands, 406 irreducible k-points): 5 s on 4 vCPUs (AMD EPYC).", "Together these used 8.7 vCPU-minutes."]}}